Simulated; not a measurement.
{"formula": "Sc4V2O9", "space_group": "P-3c1", "property": "orbital make-up of the electronic states", "method": {"name": "r²SCAN+U (U = 1 eV on V), with Löwdin's projections of the states", "program": "our DFT code", "known_error": "In our tests on eleven compounds of Cr to Ni, VASP's U, which acts on other orbitals than our DFT code's, gave the d states 1 to 9 points more of the valence edge, in one made the lowest empty state another band's, and moved the d states' centre up by up to 0.4 eV and the anion's p down by up to 0.6 in the five where those were compared, while another choice of orbitals often changes a share by 10 to 60% of itself."}, "notes": ["Our DFT code projects the states on free atoms' orbitals, made orthogonal by Löwdin's method, and our own script averages over energy, so counts and shares are approximate.", "A shell's centre is the mean energy of the middle 80% of its filled states, over all its element's atoms, and its marks are the means around their 10% and 90% points. Its count includes its share of the bonds, so a formally empty shell has one too.", "What a shell has below the lowest energy that is counted, as in the 2s bands of N, O and F, is left out, so its count can be short.", "Energies are from the valence-band top, and states are counted down to −12 eV. A shell may have gaps between its marks, so its centre is a mean and needn't be a level. Weight in a distant band can pull a mark far out, and the centre too.", "The U lowers the filled states of the shell that it acts on and raises the empty ones, so these figures depend on its size.", "The shares of the highest filled and the lowest empty state are means over any states that are degenerate with them. Those within 0.3 eV can differ, since a flatter band nearby can outweigh that state.", "The rest of the states lies in shells that aren't named, such as most elements' outer s, or in no orbital, as between the atoms. Most metals' empty p shells aren't projected on, so their neighbours' counts and shares take in part of that weight.", "The d shell of Sc is wide enough to take in part of the neighbours' states, so its weight in the filled states can be too high.", "The remaining notes are on the crystal's structure and ground state.", "In our tests on oxides, the gap in r²SCAN with a U missed measured ones by 0.5 eV on average, and was about as often too wide as too narrow.", "r²SCAN+U can choose the wrong magnetic order, or give one to a crystal that really has none."], "caution": "The crystal's structure or ground state is in some doubt; see the notes after the results.", "structure": {"cell": {"a": 5.242, "c": 14.108}, "sites": [["Sc", "4d", "1/3", "2/3", 0.0251], ["Sc", "4d", "1/3", "2/3", 0.3132], ["V", "4c", 0, 0, 0.1484], ["O", "6f", 0.2909, 0, 0.25], ["O", "12g", 0.0343, 0.3567, 0.9158]], "relaxed_in": "r²SCAN+U (U = 1 eV on V)", "starting_structure": "a calculated one from the Alexandria database"}, "values": {"filled_shells": {"Sc 3d": {"electrons_per_atom": 1.2, "centre_eV": -4.32, "lower_mark_eV": -5.6, "upper_mark_eV": -2.6}, "V 3d": {"electrons_per_atom": 3.1, "centre_eV": -2.22, "lower_mark_eV": -5.3, "upper_mark_eV": -0.1}, "O 2p": {"electrons_per_atom": 5.0, "centre_eV": -3.85, "lower_mark_eV": -5.5, "upper_mark_eV": -2.4}}, "shares_within_0.3_eV_of_the_valence_band_top_percent": {"V 3d": 75, "O 2p": 19, "Sc 3d": 4, "the rest": 2}, "shares_within_0.3_eV_of_the_conduction_band_bottom_percent": {"V 3d": 78, "Sc 3d": 10, "O 2p": 10, "the rest": 2}, "shares_of_the_highest_filled_state_percent": {"V 3d": 71, "O 2p": 25, "Sc 3d": 3, "the rest": 2}, "shares_of_the_lowest_empty_state_percent": {"V 3d": 73, "Sc 3d": 18, "O 2p": 7, "the rest": 2}}, "ground_state": {"method": "r²SCAN+U", "program": "our DFT code", "energy_above_hull_meV_per_atom": 48, "magnetic_order": "antiferromagnetic"}, "notes_on_the_results": {"notes": ["The remaining notes are on the crystal's structure and ground state.", "The electrons with a U may settle in several states, and this is the lowest that a search found in this cell."]}, "run_times": {"this_property": ["Our DFT code, r²SCAN+U single point with density of states (60 atoms, 45 k-points, 264-point k-mesh for the density of states, spin-polarised): 5.4 min on 16 vCPUs (AMD EPYC)."]}}